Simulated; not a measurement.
{"formula": "Sc2ZrMoO8", "space_group": "Cmmm", "property": "band gap", "method": {"name": "HSE06, without phonons or spin–orbit coupling, but for the values that name the coupling", "program": "dft", "known_error": "In our tests on 25 oxides of early transition metals to which it gave 2 to 4 eV, HSE06 missed the measured gap, mostly an edge of absorption, by 0.4 eV on average, and was usually too wide."}, "notes": ["Coordinates of k are in the reciprocal axes of the conventional cell."], "structure": {"cell": {"a": 6.69, "b": 6.839, "c": 6.299}, "sites": [["Sc", "4k", 0, 0, 0.2482], ["Zr", "2b", 0.5, 0, 0], ["Mo", "2c", 0.5, 0, 0.5], ["O", "4g", 0.196, 0, 0], ["O", "4h", 0.2151, 0, 0.5], ["O", "8n", 0, 0.3121, 0.2718]], "relaxed_in": "r²SCAN", "starting_structure": "a calculated one from the Alexandria database"}, "values": {"band_gap_eV": 2.92, "gap_type": "indirect", "valence_top_at": "Γ", "conduction_bottom_at": "zone-boundary point k = (0, 1, 0)", "least_direct_gap_eV": 2.96, "least_direct_gap_at": "Γ", "band_gap_with_spin_orbit_eV": 2.92}, "ground_state": {"method": "r²SCAN", "program": "dft", "energy_above_hull_meV_per_atom": 76, "band_gap_eV": 1.93, "magnetic_order": "none"}, "notes_on_the_results": {"notes": ["Spin–orbit coupling doesn't change the gap in r²SCAN on this structure, and so is taken not to change HSE06's."]}, "run_times": {"this_property": ["HSE06 single point with band energies (12 atoms, 64 k-points, bands at 2 k-points): 18 s on 16 vCPUs (AMD EPYC).", "r²SCAN+SOC single point with band energies (12 atoms, 72 k-points, with a search for the band edges over many further k-points): 10 s on 16 vCPUs (AMD EPYC).", "Together these used 7.5 vCPU-minutes.", "Of these, the runs added for a study of the band edges with spin–orbit coupling (methods run: r²SCAN+SOC) used 2.7 vCPU-minutes.", "A calculation may also rest on runs that weren't added for it."]}}